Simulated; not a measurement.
{"formula": "Mo3Se4", "space_group": "R-3", "property": "lattice thermal conductivity", "of": {"temperature_K": 600}, "method": {"name": "the phonons' Boltzmann equation with three-phonon, four-phonon and isotope scattering but none by electrons, and wave-like tunnelling between branches, on forces from r²SCAN", "program": "The DFT code, phono3py 4.13 and FourPhonon 1.3, with our own scripts for the force constants", "known_error": "In our test on six metals, against the lattice's part in published calculations that have the electrons' scattering, three came within 15% and three were about 2 to 4 times too high, and four carbides and nitrides that we checked for their high values were 4 to 9 times too high."}, "notes": ["The conductivity is a mean over directions, for the perfect lattice as it is at 0 K, whether or not that survives to this temperature.", "The force constants were fitted to the forces in 100 randomly displaced supercells, without the long-range forces of Born charges, which need a gap.", "In r²SCAN the crystal has no gap, or one of under 0.1 eV. Heat that electrons carry, which is most of a good metal's, is left out, and so is their scattering of phonons. In our test, InAs, InSb and black phosphorus, whose calculated gaps are under 0.1 eV, came within 13% of their measured conductivities. Cu, TiC and θ-TaN came within 15% of the lattice's part in published calculations that have that scattering, but W was 4 times as high. Al was about 2 to 3.5 times as high as published even without it. TiN, HfN, TaC and NbC, which were checked for their high values, were 4 to 9 times as high as published lattice parts.", "The strongest bonds set the cubic forces' share, which says little of a loosely held atom.", "The carriers' medians are weighted by the heat that each mode carries, and that of the free path needn't be the product of the other two. These medians follow whichever modes still carry the heat, so more scattering can raise them.", "Branches are counted from the lowest at each wavevector.", "The phonons' mesh has 735 wavevectors, and a listed mode's share of the heat is that of all its equivalent wavevectors together. The modes nearest Γ also stand for the longer waves that the mesh misses, so their shares, and those of the lowest frequencies, depend on the mesh.", "Tunnelling between branches is in the conductivity, and is left out of the shares of the heat and of the medians. Tunnelling isn't calculated again for any figure in grains, with one isotope or without four-phonon scattering.", "The grains' walls are taken to scatter every phonon.", "The heat capacity and the diffusivity too are the vibrations' alone.", "The supercells' electrons are smeared by 0.2 eV, which weakens any anomaly that comes from the Fermi surface.", "Wavevectors q are in the reciprocal axes of the conventional cell."], "caution": "The crystal's structure or ground state is in some doubt; see the notes after the results.", "values": {"conductivity_W_per_m_K": 1.8, "conductivity_by_axis_W_per_m_K": {"a": 1.8, "b": 1.8, "c": 2.0}, "isotopically_pure_conductivity_W_per_m_K": 1.8, "conductivity_in_100_nm_grains_W_per_m_K": 1.3, "lattice_thermal_diffusivity_mm2_per_s": 0.99, "isochoric_heat_capacity_MJ_per_m3_K": 1.84, "heat_carriers": {"median_free_path_nm": 27, "median_speed_km_per_s": 2.3, "median_lifetime_ps": 12, "percent_of_heat_capacity_that_carries_half_the_heat": 0.79}, "frequency_below_which_heat_is_carried_cm-1": {"50%": 30, "90%": 61}, "percent_of_heat_by_frequency_cm-1": {"0 to 10": 5, "10 to 20": 24, "20 to 30": 19, "30 to 40": 19, "40 to 50": 15, "50 to 60": 7, "60 to 70": 3, "70 to 80": 2, "80 to 90": 1, "over 90": 5}, "percent_of_heat_by_branch": {"1": 37, "2": 34, "3": 21, "4": 1, "5": 1, "6": 1, "7 to 42": 5}, "modes_that_carry_the_most_heat": [{"branch": 2, "at": "q = (1/7, 0, 0)", "equivalent_wavevectors": 6, "frequency_cm-1": 12, "speed_km_per_s": 3.1, "lifetime_ps": 59, "percent_of_heat": 6.5}, {"branch": 1, "at": "q = (1/7, 0, 0)", "equivalent_wavevectors": 6, "frequency_cm-1": 10, "speed_km_per_s": 2.7, "lifetime_ps": 61, "percent_of_heat": 5.1}, {"branch": 3, "at": "q = (1/7, 0, 0)", "equivalent_wavevectors": 6, "frequency_cm-1": 18, "speed_km_per_s": 3.5, "lifetime_ps": 25, "percent_of_heat": 3.5}, {"branch": 2, "at": "q = (1/7, 0, 1/5)", "equivalent_wavevectors": 6, "frequency_cm-1": 14, "speed_km_per_s": 2.1, "lifetime_ps": 58, "percent_of_heat": 2.7}, {"branch": 1, "at": "q = (0, 1/7, 1/5)", "equivalent_wavevectors": 6, "frequency_cm-1": 14, "speed_km_per_s": 2.0, "lifetime_ps": 53, "percent_of_heat": 2.2}, {"branch": 3, "at": "q = (0, 1/7, 1/5)", "equivalent_wavevectors": 6, "frequency_cm-1": 25, "speed_km_per_s": 3.3, "lifetime_ps": 17, "percent_of_heat": 1.9}, {"branch": 3, "at": "q = (0, 0, 1/5)", "equivalent_wavevectors": 2, "frequency_cm-1": 19, "speed_km_per_s": 3.1, "lifetime_ps": 42, "percent_of_heat": 1.8}, {"branch": 2, "at": "q = (0, 1/7, 1/5)", "equivalent_wavevectors": 6, "frequency_cm-1": 21, "speed_km_per_s": 2.8, "lifetime_ps": 19, "percent_of_heat": 1.6}], "heat_capacity_weighted_anharmonic_linewidth_percent_of_frequency": 3.8, "cubic_forces_at_classical_thermal_displacements_percent_of_harmonic": 26, "four_phonon_percent_of_heat_carrying_phonons_scattering": 5, "tunnelling_percent_of_conductivity": 9}, "structure": {"cell": {"a": 9.731, "c": 11.362}, "sites": [["Mo", "18f", 0.0148, 0.164, 0.3993], ["Se", "6c", 0, 0, 0.2208], ["Se", "18f", 0.0118, 0.3751, 0.25]], "relaxed_in": "r²SCAN", "starting_structure": "a measured one from the Crystallography Open Database"}, "ground_state": {"method": "r²SCAN", "program": "dft", "energy_above_hull_meV_per_atom": 38, "magnetic_order": "none"}, "notes_on_the_results": {"notes": ["The conductivity would be 5% higher without four-phonon scattering, and unchanged in the relaxation-time approximation.", "Our own correction for the longest sound waves, which phono3py's mesh samples poorly, gives 12% of the conductivity.", "A separate calculation of its harmonic spectrum, by frozen waves, found no imaginary mode at its own wavevectors.", "The remaining notes are on the crystal's structure and ground state.", "Its volume ends 5% larger than in the measured structure from which it began, which is beyond the usual error."]}, "run_times": {"this_property": ["Drawing of randomly displaced supercells: 2 s on 4 vCPUs (AMD EPYC).", "r²SCAN single point, 104 runs: from 21 s (42 atoms, 18 k-points) to 2.5 min (70 atoms, 36 k-points) on 16 vCPUs (AMD EPYC), summing to 90 min.", "phono3py and FourPhonon, phonon Boltzmann transport with three-phonon scattering and randomly sampled four-phonon processes, after a fit of force constants to given forces (14 atoms, 735 three-phonon q-points): 7.8 min on 16 vCPUs (AMD EPYC).", "Together these used 26 vCPU-hours."]}}